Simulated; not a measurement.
{"formula": "Y2Pt12Si7", "space_group": "P-3", "property": "Bader charges", "method": {"name": "r²SCAN, with Bader's analysis of the density", "program": "our DFT code", "known_error": "In our tests on over 100 crystals, our DFT code's and VASP's mean charges of an element differed by 0.01 e in the median, and by about 0.3 e at most, in perchlorates, where our DFT code's match a calculation with all the electrons."}, "notes": ["Sites are numbered by element in the order of the structure's list, and are given only where an element's atoms differ by 0.05 e or more.", "A Bader charge is not an oxidation state: in a salt it's usually smaller, and in an alloy it also counts how the atoms share the space.", "Our own script averages the atoms' charges, and gives any maximum of the density on a bond between two like atoms of a non-metal or metalloid to those atoms.", "Electrons between the atoms, as in an electride, count as an atom's unless the density has a maximum there.", "The values leave out spin–orbit coupling."], "values": {"mean_charges_e": {"Y": 1.85, "Pt": -1.06, "Si": 1.29}, "charges_of_unlike_sites_e": {"Pt1": -1.25, "Pt2": -0.87, "Si1": 1.37, "Si2": 1.27}, "mean_basin_volumes_Å3": {"Y": 14.1, "Pt": 19.9, "Si": 9.4}}, "structure": {"cell": {"a": 9.886, "c": 3.925}, "sites": [["Y", "2d", "1/3", "2/3", 0.2527], ["Pt", "6g", 0.0741, 0.4537, 0.7503], ["Pt", "6g", 0.113, 0.2603, 0.2562], ["Si", "1a", 0, 0, 0], ["Si", "6g", 0.1163, 0.7118, 0.7523]], "relaxed_in": "r²SCAN", "starting_structure": "a calculated one from the Alexandria database"}, "ground_state": {"method": "r²SCAN", "program": "our DFT code", "energy_above_hull_meV_per_atom": 10, "magnetic_order": "none"}, "run_times": {"this_property": ["Our DFT code, r²SCAN single point with Bader charges (21 atoms, 325 k-points): 20 s on 16 vCPUs (AMD EPYC)."]}}